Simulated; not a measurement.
{"formula": "BaYZn3GaO7", "space_group": "P6_3mc", "property": "surface energy and band edges", "of": {"face": "(1 0 -1 1)", "terminations": ["2 Zn, with BaO at 0.81 Å beneath it as cut", "Ga, with 2 Zn at 0.38 Å and 2 O at 0.49 Å beneath it as cut"]}, "method": {"name": "r²SCAN on a slab", "program": "dft"}, "notes": ["The cut breaks 8.1 Zn–O (1.92 to 1.99 Å), 5.4 Ba–O (3.18 Å), 1.4 Ga–O (1.84 Å) and 1.4 Y–O (2.30 Å) bonds per nm², besides 4.1 Ba–O (3.51 Å) contacts, for the two new faces together.", "The slab's two sides differ, so its energy and stress are their means, and any pair of numbers is in the order of the terminations.", "The slab is bare and stoichiometric. A learned potential (PET-OMat) chose its cut.", "The remaining notes are on the crystal's structure and ground state.", "The gap in r²SCAN is typically 20 to 30% too narrow, by our tests."], "caution": "Some of these results are doubtful; see the notes after them.", "structure": {"cell": {"a": 6.336, "c": 10.304}, "sites": [["Ba", "2b", "1/3", "2/3", 0], ["Y", "2b", "1/3", "2/3", 0.3488], ["Zn", "6c", 0.1708, 0.8292, 0.6643], ["Ga", "2a", 0, 0, 0.4137], ["O", "2a", 0, 0, 0.2326], ["O", "6c", 0.1588, 0.8412, 0.4719], ["O", "6c", 0.4929, 0.5071, 0.2144]], "relaxed_in": "r²SCAN", "starting_structure": "a calculated one from the Materials Project", "slab": {"atoms": 130, "thickness_A": 24.2, "surface_cell": {"a": 6.34, "b": 12.1, "gamma": 74.8}}}, "values": {"mean_surface_energy_J_per_m2": null, "ionisation_energy_eV": null, "electron_affinity_eV": null}, "ground_state": {"method": "r²SCAN", "program": "dft", "energy_above_hull_meV_per_atom": 0, "magnetic_order": "none"}, "notes_on_the_results": {"notes": ["As cut, the slab has an electric field inside, from a polar cut or from charge that passes between its sides, and it wasn't relaxed. Another termination of this face needn't have one. Such a field tilts a slab's levels, and makes its energy depend on its thickness. So its figures are unreliable, and none is given as a value."], "on_the_method": {"known_error": "None applies, since it gives no value."}}, "run_times": {"this_property": ["The learned potential PET-OMat, first guess at the structure, which DFT may not use (26 atoms): 9 s on 4 vCPUs (Intel Xeon).", "The learned potential PET-OMat, screening and relaxations of candidate slabs, 6 runs: from 3.7 min (at most 128 atoms, 1 face) to 14 min (at most 128 atoms, 9 faces) on 16 vCPUs (AMD EPYC), summing to 41 min.", "r²SCAN single point, 18 runs: from 23 s (52 atoms, 8 k-points, cell with vacuum) to 15 min (130 atoms, 45 k-points, cell with vacuum) on 16 vCPUs (AMD EPYC), summing to 58 min.", "r²SCAN single point, 6 runs: from 13 s (26 atoms, 48 k-points) to 52 s (26 atoms, 56 k-points) on 4 vCPUs (AMD EPYC), summing to 3.3 min.", "r²SCAN relaxation in a fixed cell, 4 runs (cell with vacuum): from 21 s (52 atoms, 6 k-points, 6 steps) to 2.6 min (156 atoms, 4 k-points, 9 steps) on 16 vCPUs (AMD EPYC), summing to 4.9 min.", "r²SCAN single point with band energies, 2 runs (cell with vacuum): 83 s (78 atoms, 8 k-points, bands at 14 k-points) and 3.7 min (156 atoms, 4 k-points, bands at 12 k-points) on 16 vCPUs (AMD EPYC).", "r²SCAN single point with band energies, 2 runs (26 atoms, bands at 1 k-point): 16 s (32 k-points) and 18 s (48 k-points) on 4 vCPUs (AMD EPYC).", "HSE06 single point (26 atoms, 48 k-points): 39 s on 16 vCPUs (AMD EPYC).", "HSE06 single point, 2 runs (4 k-points, cell with vacuum): 56 s (52 atoms) and 4.8 min (104 atoms) on 16 vCPUs (AMD EPYC).", "Together these used 31 vCPU-hours.", "These runs were for 7 cuts of its faces together."]}}